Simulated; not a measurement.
{"formula": "Ti5NbFe4", "space_group": "P4/mmm", "property": "magnetic ground state among collinear orders", "method": {"name": "r²SCAN", "program": "dft", "known_error": "On metals of V to Ni other than oxides and halides in our tests, it told rightly whether a magnet has a net moment or is an antiferromagnet in 82 of 96, made strong magnets' net moments 14% too large on average, and gave moments to 13 of 22 that have no magnetic order. Its competing phases and elements may have used any of our builds. Put on one zero, their energies agreed within 0.13 meV per atom in nine of ten, but about one magnetic run in fifty ended in another state."}, "notes": ["r²SCAN puts the magnetic metals Cr, Fe and Co too low in energy beside many of their compounds, so one that has been made can seem unstable, most of all where that element is among its competing phases."], "values": {"magnetic_order": "none", "kind_of_order_is_decided_in_this_method": true, "net_moment_μB_per_formula_unit": 0.0}, "structure": {"cell": {"a": 2.947, "c": 15.729}, "sites": [["Ti", "1a", 0, 0, 0], ["Ti", "2g", 0, 0, 0.1864], ["Ti", "2g", 0, 0, 0.3723], ["Nb", "1d", 0.5, 0.5, 0.5], ["Fe", "2h", 0.5, 0.5, 0.0935], ["Fe", "2h", 0.5, 0.5, 0.2809]], "relaxed_in": "r²SCAN", "starting_structure": "a calculated one from the Alexandria database"}, "ground_state": {"method": "r²SCAN", "program": "dft", "energy_above_hull_meV_per_atom": 22}, "notes_on_the_results": {"notes": ["No lower state came from starting with parallel or opposed spins. The first, coarse run had moments, which died in the relaxation."]}}